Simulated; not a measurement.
{"formula": "Cs3SbCl2F6", "space_group": "C2/m", "property": "effective masses", "method": {"name": "r²SCAN without spin–orbit coupling or phonons, as the bare bands' conductivity masses, averaged over each edge's carriers at 300 K", "program": "The DFT code and BoltzTraP2 26.3.1", "known_error": "We have no test on bands as narrow as its holes', whose masses depend strongly on the functional, and whose real carriers often hop as small polarons, while in our tests the electrons' masses of 12 semiconductors were 8% off HSE06's."}, "notes": ["A carrier's mass is the harmonic mean over directions.", "The distance to the next band is the least at one k-point, among the states within 0.1 eV of the edge.", "Spin–orbit coupling on its heavy atoms can change the masses markedly.", "The remaining notes are on the crystal's structure and ground state.", "The gap of a halide in r²SCAN is typically 25 to 35% too narrow, by our tests."], "caution": "Some of these results are doubtful; see the notes after them.", "structure": {"cell": {"a": 16.733, "b": 8.298, "c": 5.128, "beta": 90.97}, "sites": [["Cs", "2a", 0, 0, 0], ["Cs", "4f", 0.25, 0.25, 0.5], ["Sb", "2d", 0, 0.5, 0.5], ["Cl", "4i", 0.1967, 0, 0.0001], ["F", "4i", 0.3968, 0, 0.6486], ["F", "8j", 0.0352, 0.3356, 0.7319]], "relaxed_in": "r²SCAN", "starting_structure": "a calculated one from the Alexandria database"}, "values": {"electron_mass_mₑ": 1.3, "electron_masses_by_direction_mₑ": {"along b": 1.1, "at 2° from c": 1.2, "at 2° from the normal to the bc plane": 1.6}, "electron_density_of_states_mass_mₑ": 1.2, "effective_density_of_conduction_states_at_300_K_per_cm3": 3.3e+19, "conduction_bottom_at": "Γ", "distance_to_the_next_conduction_band_eV": 1.83, "hole_mass_mₑ": 11, "hole_masses_by_direction_mₑ": {"along c": 6.7, "along b": 14, "along a": 21}, "hole_density_of_states_mass_mₑ": 15, "effective_density_of_valence_states_at_300_K_per_cm3": 1.4e+21, "valence_top_at": "Γ", "distance_to_the_next_valence_band_eV": 0.0}, "ground_state": {"method": "r²SCAN", "program": "dft", "energy_above_hull_meV_per_atom": 56, "magnetic_order": "none"}, "notes_on_the_results": {"notes": ["A check of the slopes at some points suggests that the interpolation makes the holes about 8% too heavy."]}, "run_times": {"this_property": ["r²SCAN single point with band energies, 5 runs (12 atoms, 24 k-points): from 5 s (bands at 48 k-points) to 21 s (bands at 320 k-points) on 16 vCPUs, summing to 70 s.", "BoltzTraP2, band interpolation and Boltzmann transport (12 atoms, 7 bands, 570 irreducible k-points): 6 s on 4 vCPUs (Intel Xeon).", "Together these used 19 vCPU-minutes."]}}